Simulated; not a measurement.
{"kind": "the pinning of a ferroelectric domain wall by a point defect", "material": "ZnO", "phase": "wurtzite (P6₃mc), whose non-polar parent has flat hexagonal layers. That phase is assumed, and needn't be the stable one, nor switch in practice", "condition": "on its own relaxed lattice", "wall": "180° wall on (21-30), an IDB* with a kink every 2½ cells, whose step moves those kinks", "defect": "Na in place of Zn, with a charge of −1", "site": "at (0.333, 0.667, 0) of the non-polar parent's cell", "method": "Plane-wave PAW DFT at 0 K, with no applied field and no zero-point energy, in our DFT code, whose builds are named with the runs below. The main method is r²SCAN+rVV10, on whose forces the structures were relaxed. The periodic cell has 216 sites and two walls, and is 29 Å long. Its vectors are held at the clean cell's, midway through a step. The defect repeats every 8.5 Å along the wall, one to 89 Å², and every energy is for that area. A uniform background balances its charge, with no correction. Its images make a charged sheet, whose field can attract a wall that is more polarisable than a domain. One wall was put at 8 places, 1.1 Å apart. At each, the defect began on its own site, wherever the switching had carried that, and its diffusion wasn't searched. Deep in a domain the defect lies 8.8 Å or more from either wall. Each time DFT relaxed it, the learned potential PET-MAD then relaxed 11 shaken copies, and DFT tried the lowest other forms that it found, and those from the wall's other places, if any. A wall's stated distance leaves out any slide or lean of under a fifth of a step. At its lowest place, the host's moves and any empty site count from a clean cell whose wall lies only about there, which can shift them by 0.1 Å or more. A climbing elastic band joins each place to the next. It began on the clean wall's path, and on another too where PET-MAD found a lower one from other orders of the moving rows. The values in r²SCAN, PBEsol, LDA and HSE06 are single points on the main method's structures, stretched to each one's own lattice, which tend to agree better than separate relaxations would. Our DFT code's energies are on a shifted 2×2×1 k-mesh, at a cutoff of 540 eV (510 in HSE06). Its search for lower electronic states was on for each of those points, which were closed shells, without spin.", "numerical_checks": "For 55 cases in AlN, GaN and ZnO, a cell of 1.5 or 2 times the area, with longer columns, changed 54 bindings by 0.012 eV on average (7% of their mean size, and 0.15 eV at most, though some under 0.04 eV rose by half or more), and one by 0.22 eV, or 46% (GaN's N vacancy with a charge of +3, which took another form in the wider cell). But the barrier through the defect, less the clean wall's, fell in 46 of the 47 that have one, on average by about 100% of its mean size, and in nine enough to change its sign. For three defects in PbTiO₃, at 2.25 times the area, those two changes were 27% and 87%. For six at HfO₂'s Pbca wall, at twice the area, they were 7% and 104%, and for a charged vacancy the second changed sign. At another of HfO₂'s (010) walls three bindings fell by 8 to 38%, most for a charged vacancy that had held the wall partway through a step. So barriers, and such bindings, hold only for the cell that is named. Other walls of fluorites, and the niobates, hadn't been compared so. In 16 cases VASP's bindings on the same structures differed by 4% on average. Three times as many shaken copies changed none of 15 defects in AlN, HfO₂ and PbTiO₃ by over 1 meV, but shakes can miss a lower form altogether. Only fluorites can have had such starts, and the method says if they did. ", "series": ["The 180° wall on (21-30), an IDB* with a kink every 2½ cells, whose step moves those kinks, in ZnO, on its own relaxed lattice, with a defect at (0.333, 0.667, 0) of the non-polar parent's cell, in a supercell of 216 sites, changing the defect"], "lab_check": "No measured barrier or binding energy was found, nor any directly measured wall energy, so those are unchecked. The main method met five of six marks on walls' structure and gap, which were set beforehand. At GaN's (10-10) wall one domain's Ga layers lie 7.5 pm along c from the other's N layers, against a measured 8 ± 1 (7% less), and the wall expands by 4.7 pm, against 0 ± 4, which is the miss (1.7% of the planes' spacing; Labat et al., doi:10.1021/acsnano.5b03857). That plane is lower than (11-20), as is seen. The gap there is unchanged within 0.4%, where luminescence suggests a fall of 0.55% (arXiv:1607.04036). That met its mark only barely, so small changes of a gap shouldn't be trusted. In GaN with 31% Sc, the steps between facing columns are 2% larger for the metals, and 15% smaller for N, than those imaged in a film that its authors modelled at that share (arXiv:2312.08645).", "frame": "The wall lies in the xy plane, with the domain A above it and B below, and a step moves it upwards, so that B grows. From the non-polar parent, A's cations are shifted against its anions towards +x, and B's towards −x, and at a 90° wall both towards +z as well. A row is a line of atoms along x.", "meanings": "The binding energy is how far the lowest of the wall's places lies below the defect deep in the domain that it prefers. It's about zero or negative for a defect that repels the wall. The highest climb is the largest rise from any place to a later one as the wall passes, where steps beyond those calculated are taken to have the clean barrier.", "binding_energy_eV": {"r²SCAN+rVV10": 0.094, "r²SCAN": 0.085, "PBEsol": 0.082, "LDA": 0.094, "HSE06": 0.071}, "energy_deep_in_B_less_that_deep_in_A_eV": {"r²SCAN+rVV10": 0.0, "r²SCAN": 0.0, "PBEsol": 0.0, "LDA": 0.0, "HSE06": -0.001}, "clean_wall's_barrier_eV": {"r²SCAN+rVV10": 0.491, "r²SCAN": 0.486, "PBEsol": 0.482, "LDA": 0.524, "HSE06": 0.486}, "barrier_of_the_step_through_the_defect_upwards_and_downwards_eV": {"r²SCAN+rVV10": [0.389, 0.392], "r²SCAN": [0.398, 0.402], "PBEsol": [0.403, 0.407], "LDA": [0.423, 0.426], "HSE06": [0.417, 0.421]}, "highest_climb_to_pass_the_defect_upwards_and_downwards_eV": {"r²SCAN+rVV10": [0.657, 0.611], "r²SCAN": [0.657, 0.612], "PBEsol": [0.658, 0.611], "LDA": [0.692, 0.646], "HSE06": [0.672, 0.619]}, "agreement": "The methods agree on the sign of the defect's binding energy to the wall, and span 24% of the largest value. The methods agree on the sign of the barrier of the step through the defect, as the mean of its two directions, less the clean wall's, and span 34% of the largest value. The methods agree on the sign of the highest climb to pass the defect, in the harder direction, less the clean wall's barrier, and span 11% of the largest value.", "as_the_wall_passes": {"states": ["defect deep in A", "wall 3.5 Å below the defect", "top of band 1", "wall 2.5 Å below the defect", "top of band 2", "wall 1.4 Å below the defect", "top of band 3", "wall 0.3 Å below the defect", "top of band 4", "wall 0.7 Å above the defect", "top of band 5", "wall 1.8 Å above the defect", "top of band 6", "wall 2.8 Å above the defect", "top of band 7", "wall 3.9 Å above the defect", "defect deep in B"], "energies_eV": {"r²SCAN+rVV10": [0.0, -0.019, 0.466, 0.06, 0.517, -0.094, 0.391, -0.032, 0.357, -0.035, 0.558, 0.119, 0.563, 0.073, 0.486, 0.001, 0.0], "r²SCAN": [0.0, -0.02, 0.459, 0.059, 0.528, -0.085, 0.396, -0.02, 0.378, -0.024, 0.572, 0.12, 0.559, 0.073, 0.481, 0.001, 0.0], "PBEsol": [0.0, -0.02, 0.452, 0.057, 0.529, -0.082, 0.395, -0.016, 0.387, -0.02, 0.576, 0.117, 0.55, 0.07, 0.472, -0.001, 0.0], "LDA": [0.0, -0.02, 0.495, 0.063, 0.552, -0.094, 0.424, -0.027, 0.396, -0.03, 0.598, 0.126, 0.597, 0.077, 0.515, 0.001, 0.0], "HSE06": [0.0, -0.02, 0.459, 0.058, 0.547, -0.072, 0.411, -0.003, 0.414, -0.007, 0.6, 0.124, 0.565, 0.074, 0.484, 0.0, -0.001]}}, "in_r²SCAN+rVV10": {"clean_wall_energy_mJ_per_m2": 209, "single_domain": {"lattice_Å": {"a": 3.226, "c": 5.195}, "change_of_polarisation_as_the_wall_passes_by_Berry_phases_µC_per_cm2": 170.3}, "deep_in_A": {"Na in place of Zn": {"distances_to_the_nearest_counter_ions_Å": [2.17, 2.17, 2.18, 2.19, 3.21], "Bader_charge": 0.85}, "furthest_move_of_a_host_atom": "O, by 0.25 Å"}, "deep_in_B": {"Na in place of Zn": {"distances_to_the_nearest_counter_ions_Å": [2.17, 2.17, 2.18, 2.19, 3.21], "Bader_charge": 0.85}, "furthest_move_of_a_host_atom": "O, by 0.25 Å"}, "at_the_lowest_of_the_wall's_places": {"Na in place of Zn": {"distances_to_the_nearest_counter_ions_Å": [2.16, 2.16, 2.17, 2.31, 3.12], "Bader_charge": 0.85}, "furthest_move_of_a_host_atom": "O, by 0.25 Å"}}, "from_the_last_filled_level_to_the_first_empty_one_on_the_k-mesh_deep_in_A_deep_in_B_and_at_the_lowest_place_eV": {"about": "The charged sheet bends the bands across this cell, which can narrow these by 1 eV or more, and in a squat cell its images can widen them. So they're neither the crystal's gap nor a lone defect's level.", "r²SCAN+rVV10": [1.81, 1.81, 1.75], "HSE06": [2.96, 2.96, 2.9], "with_the_walls_and_no_defect": {"r²SCAN+rVV10": 2.1, "HSE06": 3.34}}, "structure_in_r²SCAN+rVV10": {"about": "The atoms within 3.9 Å of the defect at the lowest of the wall's places, in Å from it.", "atoms": ["Na 0.000 0.000 0.000", "O -0.596 2.038 0.371", "O -0.607 -1.340 1.580", "O 0.104 -0.623 -2.074", "O 2.305 0.010 -0.056", "Zn 2.048 -0.579 -1.868", "O -3.121 0.038 0.027", "Zn -2.515 -1.199 1.417", "Zn -2.512 1.871 0.339", "Zn 0.075 -3.049 1.061", "Zn 0.097 2.454 2.099", "Zn 2.682 -1.193 1.378", "Zn 0.093 -0.609 3.188", "Zn 2.683 1.847 0.308", "Zn 0.056 3.095 -1.062", "Zn -0.531 -2.386 -2.254", "Zn -0.567 0.658 -3.289", "Zn -3.117 -0.571 -1.834", "O -0.492 -3.604 -0.729", "O -0.519 1.234 3.535", "O 2.060 -3.030 1.049", "O 2.075 -0.589 3.169", "O 2.077 2.461 2.096", "O 0.030 2.481 -2.946", "O 2.095 3.086 -1.083"]}, "run_times": ["r²SCAN+rVV10 relaxation of the unit cell in our DFT code, with starts or steps proposed by the learned potential PET-MAD, and its Berry phases (4 atoms): 22 s on 8 vCPUs (AMD EPYC).", "r²SCAN+rVV10 relaxations and elastic bands of a clean wall in our DFT code, with starts or steps proposed by the learned potential PET-MAD (108 atoms): 1,025 s on 8 vCPUs (AMD EPYC).", "r²SCAN+rVV10 single points in our DFT code, with a search for lower electronic states (108 atoms): 145 s on 8 vCPUs (AMD EPYC).", "r²SCAN+rVV10 relaxations and elastic bands of the clean wall in the defect's cell, in our DFT code, with starts or steps proposed by the learned potential PET-MAD (216 atoms): 2,469 s on 32 vCPUs (AMD EPYC).", "r²SCAN+rVV10 relaxations of the defect with the wall at one place, in our DFT code, with starts or steps proposed by the learned potential PET-MAD, 10 runs (216 atoms): 134 to 330 s each on 16 vCPUs (AMD EPYC, Intel Xeon).", "r²SCAN+rVV10 relaxations in our DFT code, where the defect's forms at the wall's places differed, from each other's: 7 s on 16 vCPUs (Intel Xeon).", "r²SCAN+rVV10 elastic bands of one step of the wall, in our DFT code, with starts or steps proposed by the learned potential PET-MAD, 7 runs (216 atoms): 1,395 to 2,782 s each on 16 vCPUs (AMD EPYC, Intel Xeon).", "r²SCAN+rVV10 single points in our DFT code, with a search for lower electronic states, 2 runs (216 atoms): 410 to 1,829 s each on 16 vCPUs (AMD EPYC, Intel Xeon).", "r²SCAN relaxation of the unit cell in our DFT code, with starts or steps proposed by the learned potential PET-MAD, and its Berry phases (4 atoms): 23 s on 8 vCPUs (AMD EPYC).", "r²SCAN single points in our DFT code, with a search for lower electronic states, 2 runs (216 atoms): 437 to 1,071 s each on 16 vCPUs (AMD EPYC, Intel Xeon).", "PBEsol relaxation of the unit cell in our DFT code, with starts or steps proposed by the learned potential PET-MAD, and its Berry phases (4 atoms): 19 s on 8 vCPUs (AMD EPYC).", "PBEsol single points in our DFT code, with a search for lower electronic states, 2 runs (216 atoms): 432 to 755 s each on 16 vCPUs (Intel Xeon).", "LDA relaxation of the unit cell in our DFT code, with starts or steps proposed by the learned potential PET-MAD, and its Berry phases (4 atoms): 22 s on 8 vCPUs (AMD EPYC).", "LDA single points in our DFT code, with a search for lower electronic states, 2 runs (216 atoms): 385 to 1,358 s each on 16 vCPUs (AMD EPYC, Intel Xeon).", "HSE06 relaxation of the unit cell in our DFT code, with starts or steps proposed by the learned potential PET-MAD (4 atoms): 25 s on 8 vCPUs (AMD EPYC).", "HSE06 single points in our DFT code, with a search for lower electronic states (216 atoms): 5,694 s on 32 vCPUs (AMD EPYC).", "HSE06 single points in our DFT code, with a search for lower electronic states (216 atoms): 382 s on one H100."]}